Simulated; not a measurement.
{"formula": "Fe7InN2", "space_group": "Fm-3m", "property": "magnetic ground state among collinear orders", "method": {"name": "r²SCAN", "program": "dft", "known_error": "On metals of V to Ni other than oxides and halides in our tests, it told rightly whether a magnet has a net moment or is an antiferromagnet in 82 of 96, made strong magnets' net moments 14% too large on average, and gave moments to 13 of 22 that have no magnetic order. Its competing phases and elements may have used any of our builds. Put on one zero, their energies agreed within 0.13 meV per atom in nine of ten, but about one magnetic run in fifty ended in another state."}, "notes": ["The moments are spins alone, and a site's is that within a sphere whose radius is about 0.4 of its atom's shortest bond.", "A label such as Fe1 counts that element's sites, in the structure's order.", "Moments that are too large can reverse the polarisation's sign, as they do in iron.", "In our tests r²SCAN made most magnetic metals' net moments too large, a few by over half. A weak moment can be several times too large, and even a large one may not be real."], "caution": "Some of these results are doubtful; see the notes after them.", "values": {"magnetic_order": "ferromagnetic", "kind_of_order_is_decided_in_this_method": true, "net_moment_μB_per_formula_unit": 17.6, "magnetisation_T": 1.8, "site_moments_μB": {"Fe1": 3.21, "Fe2": 2.34, "In": -0.11, "N": 0.06}, "spin_polarisation_at_fermi_level_percent": -79, "list_of_orders": [{"order": "parallel spins", "energy_meV_per_magnetic_atom": 0}, {"order": "spins opposed in 1/3 of the Fe1–Fe2 pairs at 2.72 Å and none of the bridged Fe2–Fe2 pairs at 3.85 Å", "energy_meV_per_magnetic_atom": 70}, {"order": "spins opposed in 1/4 of the Fe1–Fe2 pairs at 2.72 Å and half of the bridged Fe2–Fe2 pairs at 3.85 Å", "energy_meV_per_magnetic_atom": 84}, {"order": "spins opposed in half of the Fe1–Fe2 pairs at 2.72 Å and all of the bridged Fe2–Fe2 pairs at 3.85 Å", "energy_meV_per_magnetic_atom": 101}]}, "structure": {"cell": {"a": 7.696}, "sites": [["Fe", "4a", 0, 0, 0], ["Fe", "24d", 0, 0.25, 0.25], ["In", "4b", 0.5, 0.5, 0.5], ["N", "8c", 0.25, 0.25, 0.25]], "relaxed_in": "r²SCAN", "starting_structure": "a calculated one, made by putting other elements into a structure from the Materials Project or the Crystallography Open Database and relaxing it with the learned potential PET-OMat"}, "ground_state": {"method": "r²SCAN", "program": "dft", "energy_above_hull_meV_per_atom": 80}, "notes_on_the_results": {"notes": ["By their coarse meshes of k-points, the list's energies can be several meV off.", "The polarisation is averaged over about 0.1 eV, and is negative since it favours the minority spin.", "The pairs that N bridges at over 140° are Fe–N–Fe at 3.85 Å (180°).", "This is the lowest state found from 15 collinear starts. The list's distances and energies, per Fe, are from rougher runs with fewer k-points, on the structure relaxed from parallel spins. With the two compared states relaxed and with the full k-points, the best other state (spins opposed in 1/4 of the Fe1–Fe2 pairs at 2.72 Å and half of bridged Fe2–Fe2 at 3.85 Å) lies 50 meV per Fe higher. The list leaves out further states, from +111 up.", "The best other state, which lay at +84 meV per Fe in the rougher runs, has relaxed into a structure that differs from the ground state's by a strain of up to 4.1% and shifts of up to 0.18 Å. A start with parallel spins that is relaxed from there reaches no clearly lower form."]}}